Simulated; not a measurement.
{"film": "amorphous In–Ga–Zn oxide (In:Ga:Zn = 1:3:2)", "defect": "one H in an oxygen vacancy", "method": "Plane-wave PAW DFT in VASP 6.6.1, with the potentials In_d, Ga_d_GW, Zn, O and H, at 450 eV, in a periodic amorphous cell of about 72 metal atoms, made self-consistent at the one k-point (¼, ¼, ¼). Each run begins with a rough one in PBEsol, which in a charged cell gives a BRMIX warning, as it starts from neutral atoms. Every run is a single point at a structure that r²SCAN relaxed in our DFT code, in a cell that a learned potential had quenched. A defect's structure is a minimum from a search about one site. It needn't be the lowest there, nor its charge the stable one. The cell has one defect for about 100 O, and a uniform background cancels any charge. Its O are matched to the perfect film's by the least movement, which also names any vacant site, and a distance from the defect is from the nearest of that site and its H. r²SCAN and LAK are meta-GGAs, and HSE06 is a screened hybrid. A shift is a core electron's binding energy, as XPS sees it, less its element's mean in the perfect cell. An initial-state shift has no hole, and is that of the depth of r²SCAN's 1s level, for the metals too. A shift with the hole comes from the cost in total energy of taking an electron from one atom's O 1s, In 3d, Ga 2p or Zn 2p shell and out of the cell, while the valence electrons relax, without spin, and the atoms and the other core electrons are held. That cost less the 1s level's depth is set against its mean over eight O, or two atoms of that metal, drawn at random from the perfect cell, and the difference is added to the initial-state shift. A defect's cell is aligned with the perfect one on the levels of the half of the atoms that lie furthest from the defect. The atoms described are any hydroxyl's O, the nearest metal to any H on metal and, where electrons are trapped, the nearby metal or pair of metals whose spheres gain most s electrons in r²SCAN. Beside an H, those must also match the metals that hold the electrons in our DFT code. If that leaves no O or no metal, the most changed one is added, which is that within 4 Å whose 1s level the defect moves most, up or down. In, Ga and Zn count as bonded to O within 2.65, 2.35 and 2.5 Å, and to H within 2.45, 2.2 and 2.25, and H to O within 1.3.", "film's_making": "The film is modelled by 8 cubic, periodic and stoichiometric cells of 168 atoms, with no surface and no hydrogen of their own. A learned potential cooled each from a melt, at 10 K/ps from 1,900 to 700 K, at no pressure. r²SCAN relaxed the cells to zero pressure, though a cube keeps a shear stress of about 1 GPa, and aged them: it put a vacancy (neutral, and +2) or a proton at each O, or a hydride beside each metal atom, relaxed, undid that and relaxed again, and kept any form that was over 0.04 eV lower with no O–O or metal–metal bond. A wider search can still find lower ones. A sputtered or ALD film isn't made so, and its structure may differ.", "known_errors": "An initial-state shift can have the wrong sign beside a defect: in our first 450 or so defects, r²SCAN's hole added 0.4 to 1.0 eV at a hydroxyl, and took 0.3 to 1.0 eV from a metal with trapped electrons, 0.2 ± 0.1 from a hydride's metal and 0.1 ± 0.2 from an O beside a vacancy. Beside a charged defect that was alone, with no free carriers, the shifts would be roughly 0.2 eV higher for each positive charge and lower for each negative one, which can be 100% of them, and that isn't added. The few drawn atoms leave the zero of the shifts with a hole unsure by about 0.04 eV, or 8% of a shift of 0.5 eV. In five defects' cells, a cutoff of 600 eV or four k-points moved r²SCAN's shifts by at most 0.01 eV, or 2% of their mean size. Between gases, such shifts were within about 5% of those of PySCF with all electrons, though each metal had only two or three gases. No larger cell was tried, and no second code has repeated a film.", "lab_check": "Against hydroxyls' measured O 1s shifts in eight crystalline hydroxides and oxyhydroxides, r²SCAN's were 14% (0.16 eV) off on average, mostly too small, which passes our bar of 25%. LAK's and HSE06's were 12% off. In amorphous InGaZnO₄, ZnGa₂O₄ and ZnAl₂O₄, seven separations of O 1s from a metal's line, less the same in that metal's own oxide, were 92% (0.23 eV) off in r²SCAN, which misses that bar, though the sources themselves scatter by 0.1 to 0.3 eV. The shifts of metal–metal bonds in GaSe and InSe had the right sign and were 33% too small, but are too few for a test. No shift at a vacancy or a hydride was checked.", "series": "XPS shifts: single H atoms in oxygen vacancies in amorphous In–Ga–Zn oxide (In:Ga:Zn = 1:3:2)", "cell": {"name": "cell 1, site 116", "atoms_with_no_defect": "In12 Ga36 Zn24 O96", "side_Å": 12.82, "film's_density_g/cm³": 5.48}, "charge": "+1", "hydrogen_is": "H on metal", "metals_about_the_vacant_site_in_the_perfect_film": "InGa3", "atoms_within_4_Å_of_the_defect_or_described_below,_by_their_numbers_in_this_cell,_xyz_in_Å": "the vacant site: -0.01 0.38 -0.28; H 167: 0.00 0.00 0.00; Ga 21: -0.04 -0.81 -1.38; Ga 15: -1.17 0.40 1.95; Ga 34: 2.06 1.09 -1.12; O 132: 0.87 2.48 -0.91; In 5: -1.40 2.18 -0.97; O 136: -1.47 0.04 -2.20; O 163: 1.27 0.02 -2.49; O 154: 2.57 0.05 0.31; O 137: -1.64 -1.30 1.65; O 157: -1.94 1.72 1.01; O 145: 0.56 0.71 2.53; Ga 46: 1.96 -0.37 1.94; O 98: 0.31 -2.59 -1.03; Zn 49: -0.57 -2.72 0.83; O 164: 1.11 -2.06 2.06; In 4: -0.25 0.68 -4.03; O 96: -1.34 2.66 -3.14", "atoms": [{"line": "O 1s of atom 136", "is": "the most changed O within 4 Å", "neighbours_(and_how_many_O_each_metal_has)": "Ga at 1.86 Å (3 O), Zn at 2.08 Å (4 O), In at 2.29 Å (6 O), In at 2.47 Å (6 O)", "from_the_defect_Å": 2.44, "in_the_perfect_film": "Ga at 1.81 Å (4 O), Zn at 2.01 Å (4 O), In at 2.17 Å (6 O)", "moved_from_there_Å": 0.39, "initial-state_shift_in_r²SCAN_eV": 0.23, "of_which_the_change_from_the_perfect_film_eV": 0.49, "shift_with_the_hole_eV": {"r²SCAN": -0.1, "LAK": -0.09, "HSE06": -0.1}}, {"line": "Ga 2p of atom 21", "is": "the nearest metal to an H on metal", "neighbours": "O at 1.84, 1.86 and 1.91 Å; H at 1.60 Å; nearest metal Ga at 2.84 Å", "from_the_defect_Å": 1.6, "in_the_perfect_film": "O at 1.81, 1.82, 1.87 and 1.91 Å; nearest metal Ga at 2.85 Å", "moved_from_there_Å": 0.27, "initial-state_shift_in_r²SCAN_eV": 0.35, "of_which_the_change_from_the_perfect_film_eV": 0.2, "shift_with_the_hole_eV": {"r²SCAN": 0.14, "LAK": 0.16, "HSE06": 0.13}}], "other_atoms_within_4_Å": {"columns": "the atom (and its neighbours), its distance from the defect in Å, its initial-state shift in r²SCAN, and the change in that from the perfect film, in eV", "rows": ["Ga 15 (4 O) 2.31 0.37 0.43", "Ga 34 (4 O, was 5 O) 2.34 0.41 0.21", "O 132 (InGa2) 2.36 0.62 0.40", "In 5 (6 O) 2.37 0.18 0.04", "O 163 (InGa2Zn) 2.58 0.54 0.20", "O 154 (Ga2Zn) 2.59 0.09 0.20", "O 137 (GaZn2) 2.67 -0.15 -0.02", "O 157 (InGa2) 2.67 -0.12 -0.05", "O 145 (Ga3) 2.69 1.00 0.20", "Ga 46 (4 O) 2.78 0.42 0.10", "O 98 (Ga2Zn) 2.80 0.52 -0.11", "Zn 49 (5 O) 2.90 0.08 -0.07", "O 164 (Ga2Zn2) 3.12 0.81 0.04", "In 4 (6 O) 3.77 0.38 0.20", "O 96 (In3Ga) 3.89 0.10 -0.10"]}, "initial-state_shifts_in_r²SCAN_of_the_cell's_95_O": {"mean_change_from_the_perfect_film_of_the_10_within_4_Å_eV": 0.13, "greatest_eV": {"here": 1.15, "at_the_same_sites_in_the_perfect_film": 0.8}, "number_over_+0.8_eV": {"here": 4, "at_the_same_sites_in_the_perfect_film": 0}}, "rough_addition_to_the_shifts_beside_the_defect_if_it_were_alone,_with_no_background_or_free_carriers,_as_a_point_charge_in_the_film's_calculated_static_permittivity_eV": 0.23, "mean_seconds_for_one_hole_on_16_vCPUs,_with_the_last_two_starting_from_r²SCAN's_orbitals": {"the start in PBEsol": 295, "r²SCAN": 544, "LAK": 472, "HSE06": 2704}, "run_times": ["r²SCAN ground state, with core levels and field gradients, in VASP, 2 runs (168 atoms): 764 to 848 s each on 16 vCPUs (AMD EPYC).", "single points with a core hole in r²SCAN, then LAK, then HSE06, in VASP, 2 runs (168 atoms): 3,656 to 4,378 s each on 16 vCPUs (AMD EPYC, Intel Xeon).", "LAK ground state, with core levels and field gradients, in VASP (168 atoms): 931 s on 16 vCPUs (AMD EPYC).", "HSE06 ground state, with core levels and field gradients, in VASP (168 atoms): 2,849 s on 16 vCPUs (AMD EPYC)."]}